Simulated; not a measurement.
{"formula": "Ca2Fe2O5", "space_group": "Fmmm", "property": "relaxed structure and formation energy", "method": {"name": "r²SCAN+U (U = 2.5 eV on Fe)", "program": "dft", "known_error": "On oxides and halides with a U in our tests, it missed measured formation enthalpies by 0.03 eV per atom and volumes by 1% on average. Its competing phases and elements may have used any of our builds. Put on one zero, their energies agreed within 0.13 meV per atom in nine of ten, but about one magnetic run in fifty ended in another state."}, "notes": ["A learned potential took the relaxation's first steps, and DFT finished it. No distortion of lower symmetry was looked for, except any that an order of spins or orbitals brings, so the crystal may be unstable against one.", "The hull is built from a list of measured and predicted phases of these elements, in the same method. Most of those were relaxed by a learned potential and then loosely by DFT, which in a few left the potential's cell as it was.", "The energies of the metals with a U, and of O₂, F₂ and Cl₂, each have a shift that is fitted to measured formation enthalpies.", "A label such as Fe1 counts that element's sites, in the structure's order.", "The formation energy is relative to fcc Ca, Fe's fitted energy and O₂'s fitted energy.", "The relaxed crystal is itself among the listed phases, one from the Materials Project.", "Its gap is called direct or indirect in the zone of the magnetic cell, which is twice as large as the crystal's primitive cell and folds its bands.", "In our tests on oxides, the gap in r²SCAN with a U missed measured ones by 0.5 eV on average, and was about as often too wide as too narrow.", "r²SCAN+U can choose the wrong magnetic order, or give one to a crystal that really has none."], "values": {"formation_energy_eV_per_atom": -2.434, "energy_above_hull_meV_per_atom": 18, "band_gap_eV": 1.99, "gap_is_direct": false, "least_direct_gap_eV": 2.14, "density_g_per_cm3": 4.0, "volume_Å3_per_atom": 12.53, "magnetic_order": "antiferromagnetic", "kind_of_order_is_decided_in_this_method": true, "net_moment_μB_per_formula_unit": 0.0, "dimensions_of_bonding": 3, "is_polar": false, "nearest_neighbours_Å": {"Fe–O": 1.84, "Ca–O": 2.28}, "neighbours": {"Ca": "7 O at 2.28 to 2.55 Å [2 more O at 3.24 Å]", "Fe1": "6 O (2 at 1.96, 2 at 1.98 and 2 at 2.10 Å) [FeO₆ octahedron]", "Fe2": "4 O (2 at 1.84 and 2 at 1.95 Å) [FeO₄, with angles of 87, 111 and 121°]", "O1 and O3": "2 Fe at 1.96 to 1.98 Å (162 to 180° apart) and 4 Ca at 2.50 to 2.55 Å", "O2": "2 Fe at 1.95 Å (93° apart) and 2 Ca at 2.28 Å", "O4": "2 Fe at 1.84 and 2.10 Å (140° apart) and 2 Ca at 2.40 Å"}, "shortest_distances_of_other_pairs_Å": {"Fe–Fe": 2.83, "Ca–Fe": 3.04, "Ca–Ca": 3.14}, "lowest_mixture_of_other_formulas": [{"formula": "CaFe2O4", "space_group": "Pnma", "share_of_atoms": 0.778, "formation_energy_eV_per_atom": -2.192, "structure_is_from": "the Materials Project"}, {"formula": "CaO", "space_group": "Fm-3m", "share_of_atoms": 0.222, "formation_energy_eV_per_atom": -3.293, "structure_is_from": "the Materials Project"}], "energy_above_that_mixture_meV_per_atom": 3}, "measured": ["Measured on Ca2Fe2O5 (srebrodolskite, Pnma): density 4.03 g/cm³ (calculated from X-ray cell).", "Measured on Ca2Fe2O5 (Pnma): density 4.01 g/cm³.", "Measured on Ca2Fe2O5 (Pnma): density 4.02 g/cm³ (single crystal, X-ray density, X-ray diffraction).", "Measured on Ca2Fe2O5 (Pnma): formation enthalpy -2140 kJ/mol, or -2.46 eV/atom (298 K, thermochemical tables).", "Measured on Ca2Fe2O5 (Pnma): formation enthalpy -2140 kJ/mol (298 K, thermochemical tables).", "Measured on Ca2Fe2O5 (Pnma): formation enthalpy -511.3 kcal/mol (298 K).", "Measured on Ca2Fe2O5 (Pnma): volume 12.38 Å³/atom (diffraction).", "Measured on Ca2Fe2O5 (Pnma): volume 12.46 Å³/atom (diffraction)."], "structure": {"cell": {"a": 7.761, "b": 7.921, "c": 14.671}, "sites": [["Ca", "16m", 0, 0.2218, 0.1441], ["Fe", "8d", 0.25, 0, 0.25], ["Fe", "8g", 0.3177, 0, 0], ["O", "8f", 0.25, 0.25, 0.25], ["O", "8h", 0, 0.3304, 0], ["O", "8i", 0, 0, 0.2704], ["O", "16n", 0.2011, 0, 0.1093]], "relaxed_in": "r²SCAN+U (U = 2.5 eV on Fe)", "before_relaxation": {"source": "a calculated one from the Materials Project", "space_group": "C2/m", "cell": {"a": 7.873, "b": 14.835, "c": 5.565, "beta": 134.06}, "sites": [["Ca", "8j", 0.2219, 0.1435, 0.4464], ["Fe", "4e", 0.25, 0.25, 0], ["Fe", "4i", 0.3091, 0, 0.9842], ["O", "4g", 0, 0.2683, 0], ["O", "4h", 0, 0.2599, 0.5], ["O", "4i", 0.3426, 0, 0.6611], ["O", "8j", 0.1831, 0.1096, 0.9626]]}}, "notes_on_the_results": {"notes": ["The crystal's relaxation began in space group C2/m with 18 atoms in the primitive cell, and ended within 0.03 Å of the higher symmetry of space group Fmmm.", "Through its 7 O, Ca shares faces with 2 Ca and 2 Fe, edges with 2 Fe, and corners with 8 Ca and 4 Fe. Through its 6 O, Fe1 shares faces with 4 Ca, edges with 4 Ca, and corners with 6 Fe (Fe–O–Fe 140 to 180°). Through its 4 O, Fe2 shares an edge with 1 Fe, and corners with 8 Ca and 2 Fe (Fe–O–Fe 140°).", "The crystal lies 18 meV per atom above another structure of this formula, a measured one (COD 7229416) in space group Pnma. That structure has a formation energy of −2.452 eV per atom and 12.4 Å³ per atom, and is listed with 36 atoms in its primitive cell. On its own mesh of k-points, that structure's gap is 2.5 eV in r²SCAN+U (a full calculation may find another magnetic order, and a gap that differs by about 1 eV).", "Occupations of the d shells' natural orbitals, out of 1 for each spin, with U = 2.5 eV on Fe: Fe1, majority 1.00 × 3, 0.98 × 2 and minority 0.30, 0.25, 0.11, 0.10, 0.09; Fe2, majority 1.00 × 2, 0.99 × 2, 0.98 and minority 0.24, 0.23, 0.21, 0.14, 0.11."]}, "run_times": {"relaxation_and_ground_state": ["The learned potential PET-OMat, first guess at the structure, which DFT may not use (18 atoms): 11 s on 4 vCPUs (AMD EPYC).", "r²SCAN+U single point, 6 runs (18 atoms): from 18 s to 35 s (both of those: 36 k-points, spin-polarised) on 4 vCPUs (Intel Xeon), summing to 2.5 min.", "r²SCAN+U single point, 15 runs (spin-polarised): from 9 s to 70 s (both of those: 36 atoms, 48 k-points, light settings) on 16 vCPUs, summing to 5.7 min.", "r²SCAN+U search for the lowest filling of the orbitals (18 atoms, 12 k-points, spin-polarised, light settings): 53 s on 4 vCPUs (Intel Xeon).", "r²SCAN+U relaxation, 2 runs (spin-polarised, 7 steps): 19 s (18 atoms, 90 k-points) and 19 s (36 atoms, 18 k-points) on 16 vCPUs (AMD EPYC).", "r²SCAN+U single point with band energies, 2 runs (36 atoms, 100 k-points, spin-polarised): 24 s (bands at 9 k-points) and 34 s (bands at 35 k-points) on 16 vCPUs (AMD EPYC).", "Together these used 2.2 vCPU-hours."]}}